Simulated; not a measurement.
{"material": "amorphous SiO₂/largely crystalline HfO₂ with an oxide layer of 75% Pb and 25% Ce", "family": "dipole layers between amorphous silica and largely crystalline hafnia", "design": {"dopant": "Pb", "codopant": "Ce", "share": 25}, "added_cations_1e14_per_cm2": {"Ce": 1.81, "Pb": 5.44}, "method": "Learned potentials made this structure. NEP89 quenched the two films, and PET-MAD relaxed them, and then, with every mass set to 25 u, melted the middle of the stack at 5000 K, held it at 3200 K for 4.5 ps, cooled it to 1400 K in 9 ps and then to 100 K, and relaxed it. r²SCAN at 500 eV (PAW, Γ point, dipole correction) then relaxed it for up to 12 steps, towards 0.12 eV/Å. Atoms tagged 0 stayed where the potentials put them, and those tagged 2 moved as one body. The undoped stacks' and crystalline oxides' values were calculated beforehand in the DFT code, with the same PAW files. A threshold shift is the vacuum step of a blank, which is the same stack with a layer of HfO₂, less this stack's.", "check_against_measurements": "This method missed its check: for six elements, differences between mean shifts were 0.32 V off, where 0.25 was allowed and predicting no change gives 0.44. That supports a large change's direction, and not its size. The other quantities are unchecked. No measured shift was compared for Ce. No measured shift was compared for Pb.", "limits": "There is no silicon channel, gate metal or fixed charge, and the layer was put at the interface by hand. The potentials have no explicit long-range electrostatics. PET-MAD's energies favour large dipoles more than r²SCAN's do, so it probably exaggerates differences between layers. The slab's free faces can set its gap. The melt's height is fixed by an assumed volume for each oxide, which the added thickness mostly repeats.", "note": "This is one small glass. Its step scatters from glass to glass by 0.6 to 1.2 V, depending on the layer, so only the mean of many is a prediction. A state's shares are as the DFT code divides it among the atoms, and another division would give other shares.", "zero_of_the_shifts": "The blank only adds HfO₂ to HfO₂, which should shift nothing, yet its vacuum step lies 0.26 ± 0.05 V from that of the stack with no layer, for an unknown cause. So the zero of these shifts is unsure by about that much, and those from the blank were mostly more negative than the measured ones.", "threshold_shift_of_all_cells_V": {"mean": -0.707, "standard_error": 0.065, "cells": 122, "mean_from_the_stack_with_no_layer": -0.448}, "r2SCAN": {"vacuum_step_hafnia_less_silica_eV": 0.536, "slab_gap_eV": 1.751, "highest_filled_state_shares": {"Si": 0.01, "O": 0.7, "Hf": 0.02, "Pb": 0.24, "Ce": 0.03}, "lowest_empty_state_shares": {"Si": 0.0, "O": 0.05, "Hf": 0.01, "Pb": 0.0, "Ce": 0.94}, "threshold_shift_V": -1.777, "largest_force_left_eV_per_angstrom": 0.108, "dopants": {"Ce": {"effective_coordination_number": 6.19, "oxygen_bond_angstrom": 2.257, "share_of_its_oxygens_on_Si": 0.31, "share_of_its_oxygens_on_Hf": 0.77}, "Pb": {"effective_coordination_number": 3.26, "oxygen_bond_angstrom": 2.334, "share_of_its_oxygens_on_Si": 0.65, "share_of_its_oxygens_on_Hf": 0.5}}, "Si_O_Si_bridges": 41, "oxygens_on_one_Si": 14, "O_O_bonds": 0}, "structure_from_the_learned_potentials": {"cell_angstrom": [10.5, 10.5, 30.0], "elements": "Si Si O O O O Si Si O Si Si Si O O Si O O O O O Si Si Si O Si Si O O Si Si O Si O O O O O Si Si O O O O O O O O O O O Si O Si O O O Si O O O Si O O O O O O O O Si Si O O O O O Hf Hf Hf O O O Hf O O O O O Hf O Hf O Hf O O O O Hf O O Hf O Hf Hf Hf O O Hf Hf O Hf O O O O O Hf O O O O O Hf Hf Hf O Hf O Hf O O O O O O Hf O O O O O Hf O Hf O Pb O O Pb O Ce Pb Pb Pb O O O O O Pb O Ce", "tags": "111011101000100000101010100111110001000011100110010010100101111001100101112111111212122221212121122212221112112222121112212121122211112222221121111111111111111111", "positions_angstrom": [[1.9, 10.31, 12.688], [8.291, 1.019, 9.495], [1.935, 5.759, 9.769], [2.651, 1.291, 7.417], [3.073, 6.24, 12.743], [8.201, 9.488, 12.823], [4.632, 1.418, 16.943], [8.625, 1.405, 6.307], [9.407, 5.675, 15.74], [2.862, 2.906, 7.347], [1.826, 6.92, 8.7], [10.411, 3.842, 6.258], [3.81, 2.072, 15.64], [6.499, 3.457, 7.581], [7.624, 4.631, 7.625], [4.256, 3.054, 6.426], [7.015, 5.874, 6.801], [8.949, 10.359, 5.885], [3.794, 8.175, 10.973], [7.37, 8.236, 5.759], [9.209, 0.164, 12.381], [3.783, 0.12, 7.454], [1.88, 4.131, 9.858], [3.461, 9.398, 6.423], [3.659, 7.781, 12.605], [7.291, 8.768, 8.965], [8.755, 1.414, 7.95], [9.137, 2.522, 15.724], [8.391, 2.672, 14.26], [9.144, 4.013, 10.053], [8.919, 1.548, 13.172], [3.534, 4.679, 12.33], [2.096, 7.242, 5.554], [6.136, 8.044, 8.075], [7.091, 1.838, 5.821], [4.983, 4.838, 11.679], [9.135, 4.276, 7.17], [0.604, 6.722, 6.041], [6.324, 7.329, 6.612], [3.176, 3.6, 8.806], [2.482, 1.08, 13.519], [0.718, 4.284, 18.95], [8.322, 2.583, 10.089], [7.843, 4.937, 9.188], [9.776, 2.42, 5.676], [7.417, 7.828, 10.285], [1.664, 8.362, 9.455], [1.421, 3.504, 6.84], [3.222, 7.095, 7.877], [9.314, 5.044, 11.226], [3.409, 7.758, 6.399], [8.639, 8.682, 8.006], [8.58, 5.618, 14.335], [4.869, 7.239, 5.89], [2.557, 8.87, 13.193], [10.0, 7.893, 5.776], [8.78, 8.806, 6.358], [0.276, 10.24, 12.735], [7.026, 10.352, 9.213], [8.885, 4.152, 13.726], [2.776, 2.44, 14.414], [3.619, 3.628, 13.595], [0.299, 3.68, 9.579], [5.224, 0.85, 7.23], [3.758, 9.966, 8.915], [1.437, 3.152, 14.894], [2.42, 3.914, 11.364], [0.204, 5.249, 5.421], [0.657, 6.54, 7.659], [2.902, 9.252, 10.097], [5.748, 2.313, 6.709], [9.137, 0.3, 10.707], [1.728, 9.523, 17.11], [3.613, 9.507, 20.361], [7.861, 2.5, 24.574], [8.85, 2.333, 20.176], [7.401, 6.045, 19.306], [4.652, 4.318, 20.425], [4.734, 7.751, 20.371], [9.242, 0.052, 18.587], [5.91, 2.436, 17.213], [2.611, 6.005, 24.568], [9.992, 7.666, 20.49], [10.303, 2.503, 24.517], [6.006, 4.525, 18.888], [7.863, 5.999, 24.569], [2.605, 9.504, 24.571], [10.257, 7.756, 22.56], [9.008, 7.752, 24.146], [0.802, 2.575, 20.9], [6.421, 9.5, 23.046], [1.574, 5.819, 17.018], [9.009, 0.749, 24.149], [0.893, 6.024, 20.867], [7.534, 4.247, 22.757], [0.734, 7.631, 18.853], [6.168, 9.371, 20.884], [3.755, 0.751, 24.147], [5.007, 0.75, 22.562], [7.536, 0.748, 22.761], [2.062, 2.594, 19.158], [5.008, 7.749, 22.56], [3.755, 7.753, 24.144], [3.757, 4.252, 24.148], [10.111, 0.648, 20.39], [8.83, 9.47, 20.829], [3.342, 7.614, 18.759], [1.172, 6.005, 23.041], [7.103, 8.039, 13.801], [6.148, 6.092, 20.906], [6.421, 5.999, 23.046], [7.535, 7.752, 22.759], [5.007, 4.251, 22.564], [10.258, 0.751, 22.561], [0.85, 9.291, 20.87], [10.304, 6.004, 24.514], [2.115, 5.953, 19.118], [8.615, 7.666, 18.896], [3.544, 2.563, 20.709], [2.285, 7.756, 22.752], [2.286, 0.755, 22.755], [8.513, 4.367, 18.692], [6.42, 2.497, 23.047], [7.141, 2.768, 18.918], [1.169, 9.505, 23.041], [1.37, 0.666, 19.388], [7.568, 9.438, 19.293], [10.299, 9.505, 24.516], [1.172, 2.504, 23.043], [2.61, 2.504, 24.572], [7.025, 8.644, 15.56], [3.694, 1.5, 18.297], [8.816, 5.906, 20.754], [6.11, 7.789, 18.801], [5.046, 9.5, 24.514], [9.008, 4.249, 24.144], [5.052, 2.5, 24.52], [5.054, 6.004, 24.52], [7.856, 9.501, 24.579], [2.286, 4.254, 22.757], [3.599, 6.04, 20.682], [9.877, 4.132, 20.421], [10.258, 4.25, 22.558], [2.019, 9.246, 19.024], [6.638, 0.74, 19.056], [5.579, 4.109, 15.407], [6.8, 2.675, 14.382], [5.119, 7.958, 13.258], [5.659, 6.037, 9.999], [5.019, 10.396, 16.74], [4.782, 0.805, 20.314], [4.993, 8.279, 16.514], [10.31, 0.477, 16.575], [0.44, 7.636, 16.442], [0.944, 2.251, 17.426], [6.171, 2.726, 20.751], [2.34, 10.386, 11.103], [3.273, 4.283, 18.854], [6.998, 5.992, 14.49], [9.565, 7.236, 11.258], [8.956, 6.94, 13.413], [0.236, 4.033, 16.494]]}, "structure_after_r2SCAN": {"cell_angstrom": [10.5, 10.5, 30.0], "elements": "Si Si O O O O Si Si O Si Si Si O O Si O O O O O Si Si Si O Si Si O O Si Si O Si O O O O O Si Si O O O O O O O O O O O Si O Si O O O Si O O O Si O O O O O O O O Si Si O O O O O Hf Hf Hf O O O Hf O O O O O Hf O Hf O Hf O O O O Hf O O Hf O Hf Hf Hf O O Hf Hf O Hf O O O O O Hf O O O O O Hf Hf Hf O Hf O Hf O O O O O O Hf O O O O O Hf O Hf O Pb O O Pb O Ce Pb Pb Pb O O O O O Pb O Ce", "tags": "111011101000100000101010100111110001000011100110010010100101111001100101112111111212122221212121122212221112112222121112212121122211112222221121111111111111111111", "positions_angstrom": [[1.784, 10.258, 12.583], [8.289, 1.003, 9.482], [1.942, 5.751, 9.754], [2.651, 1.291, 7.417], [2.982, 6.213, 12.664], [8.151, 9.336, 12.719], [4.281, 1.094, 16.615], [8.625, 1.405, 6.307], [8.891, 5.388, 15.633], [2.862, 2.906, 7.347], [1.826, 6.92, 8.7], [10.411, 3.842, 6.258], [3.483, 2.021, 15.479], [6.499, 3.457, 7.581], [7.624, 4.631, 7.625], [4.256, 3.054, 6.426], [7.015, 5.874, 6.801], [8.949, 10.359, 5.885], [3.705, 8.132, 10.891], [7.37, 8.236, 5.759], [9.119, 0.042, 12.281], [3.783, 0.12, 7.454], [1.84, 4.122, 9.822], [3.461, 9.398, 6.423], [3.547, 7.753, 12.518], [7.291, 8.768, 8.965], [8.755, 1.414, 7.95], [8.705, 2.303, 15.499], [8.031, 2.489, 14.022], [9.137, 4.003, 10.04], [8.702, 1.432, 12.956], [3.428, 4.65, 12.271], [2.096, 7.242, 5.554], [6.136, 8.044, 8.075], [7.091, 1.838, 5.821], [4.853, 4.768, 11.567], [9.135, 4.276, 7.17], [0.604, 6.722, 6.041], [6.324, 7.329, 6.612], [3.176, 3.6, 8.806], [2.374, 1.052, 13.322], [0.307, 3.88, 18.579], [8.333, 2.559, 10.087], [7.843, 4.937, 9.188], [9.776, 2.42, 5.676], [7.414, 7.815, 10.266], [1.607, 8.378, 9.376], [1.421, 3.504, 6.84], [3.222, 7.095, 7.877], [9.352, 5.026, 11.207], [3.409, 7.758, 6.399], [8.639, 8.682, 8.006], [8.223, 5.439, 14.155], [4.869, 7.239, 5.89], [2.428, 8.82, 13.083], [10.0, 7.893, 5.776], [8.78, 8.806, 6.358], [0.172, 10.158, 12.688], [7.026, 10.352, 9.213], [8.505, 3.986, 13.509], [2.52, 2.416, 14.224], [3.469, 3.621, 13.543], [0.27, 3.682, 9.498], [5.224, 0.85, 7.23], [3.758, 9.966, 8.915], [1.114, 3.072, 14.535], [2.306, 3.868, 11.334], [0.204, 5.249, 5.421], [0.657, 6.54, 7.659], [2.844, 9.242, 10.038], [5.748, 2.313, 6.709], [9.152, 0.207, 10.614], [1.283, 9.17, 16.792], [3.173, 9.096, 20.013], [7.382, 2.09, 24.213], [8.427, 1.934, 19.844], [6.974, 5.638, 18.947], [4.215, 3.921, 20.06], [4.299, 7.351, 20.008], [8.838, -0.32, 18.218], [5.631, 2.011, 16.865], [2.132, 5.595, 24.207], [9.535, 7.271, 20.136], [9.824, 2.093, 24.156], [5.597, 4.097, 18.533], [7.384, 5.589, 24.208], [2.126, 9.094, 24.21], [9.778, 7.346, 22.199], [8.529, 7.342, 23.786], [0.363, 2.181, 20.529], [5.942, 9.09, 22.686], [1.175, 5.486, 16.678], [8.53, 0.339, 23.788], [0.421, 5.597, 20.499], [7.055, 3.837, 22.396], [0.298, 7.241, 18.512], [5.726, 8.955, 20.508], [3.276, 0.341, 23.786], [4.528, 0.34, 22.201], [7.057, 0.338, 22.4], [1.656, 2.2, 18.797], [4.528, 7.339, 22.199], [3.276, 7.343, 23.783], [3.278, 3.842, 23.787], [9.688, 0.258, 20.032], [8.386, 9.083, 20.451], [2.918, 7.229, 18.384], [0.692, 5.595, 22.68], [6.954, 7.953, 13.74], [5.69, 5.688, 20.528], [5.942, 5.589, 22.685], [7.056, 7.342, 22.398], [4.528, 3.841, 22.203], [9.779, 0.341, 22.2], [0.399, 8.9, 20.511], [9.825, 5.594, 24.153], [1.692, 5.565, 18.766], [8.183, 7.264, 18.542], [3.105, 2.179, 20.349], [1.806, 7.346, 22.392], [1.807, 0.345, 22.394], [8.108, 3.968, 18.364], [5.941, 2.087, 22.686], [6.756, 2.348, 18.613], [0.69, 9.095, 22.68], [0.958, 0.281, 19.032], [7.151, 9.044, 18.912], [9.82, 9.095, 24.155], [0.693, 2.094, 22.682], [2.131, 2.094, 24.212], [6.837, 8.44, 15.526], [3.357, 1.107, 17.971], [8.357, 5.516, 20.406], [5.671, 7.403, 18.419], [4.567, 9.09, 24.153], [8.529, 3.839, 23.783], [4.573, 2.09, 24.16], [4.575, 5.594, 24.159], [7.377, 9.091, 24.218], [1.807, 3.844, 22.396], [3.146, 5.642, 20.315], [9.46, 3.758, 20.069], [9.779, 3.84, 22.197], [1.583, 8.849, 18.704], [6.187, 0.324, 18.697], [5.361, 3.82, 15.318], [6.437, 2.44, 14.036], [4.999, 7.968, 13.152], [5.628, 6.04, 10.012], [4.528, 10.099, 16.164], [4.354, 0.399, 19.982], [4.644, 7.957, 16.216], [9.968, 0.127, 16.232], [0.014, 7.292, 16.114], [0.646, 1.876, 17.004], [5.726, 2.309, 20.401], [2.219, 10.358, 11.006], [2.854, 3.897, 18.474], [6.667, 5.899, 14.167], [9.537, 7.228, 11.307], [8.784, 6.791, 13.37], [-0.162, 3.725, 16.216]]}, "run_times": ["melt and quench of 2 cells with the learned potential PET-MAD, 64 runs (162 atoms): 2,190 to 7,304 s each on 4 vCPUs (AMD EPYC, Intel Xeon).", "r²SCAN relaxation, 128 runs (162 atoms): 320 to 14,587 s each on 16 vCPUs (AMD EPYC, Intel Xeon).", "HSE06 single point, 3 runs (162 atoms): 591 to 923 s each on 16 vCPUs (AMD EPYC)."]}